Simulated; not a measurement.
{"material": "Fm-3m Cu(100) on Fm-3m Rh(100)", "family": "joints between two conductors", "design": {"substrate": "Rh", "film": "Cu", "fit": 1}, "method": "One abrupt interface between two stoichiometric slabs in vacuum, at 0 K, with the film strained to the substrate. Indices are on the axes of each space group's standard setting. Each crystal was relaxed beforehand in r²SCAN+rVV10 in VASP. The learned potential PET-MAD ranked its faces and endings, and with D3 chose the arrangement, and but for magnetic metals and some other magnets set the film's thinning and inner displacements and each slab's far face, which DFT holds as they are. r²SCAN+rVV10 in our DFT code (PAW, 480 eV, dipole correction) relaxed up to 6 Å on each side of the interface, and the same atoms of each slab alone, for up to three pairs of endings. The values are those of the pair with the highest work of separation less the cost of its two cuts, which is the potential's less what the bare slabs gain in DFT.", "check_against_measurements": {"summary": "The works were compared with published values for 30 pairs. The 6 pairs of solid elements, whose values rest on estimated surface energies, were 0.27 J/m² off (root mean square), but the 24 of a metal on a carbide, nitride or boride, mostly measured as liquid drops and then raised by 28% (the median by which the solid metals' calculated surface energies exceed their liquids' measured surface tensions), were 1.3 J/m² too high on average, and their differences hardly beat predicting none (1.15 against 1.26 J/m²). The work functions of 41 faces, nearly all of elements, were 0.31 eV off, and 0.11 eV too low on average. Works between other compounds, and the distance, are unchecked. About a fifth of the library was added after this comparison: most of its magnets, ordered alloys and semimetals, every crystal of over 24 atoms, and those with Pr, Nd or a noble gas.", "properties": {"work of separation": {"bar": "missed, with an error in a change of 1.18 J/m², against a bar of 0.45 and 1.44 for predicting no change", "least_change_taken_as_resolved": "1.45 J/m²"}, "contact potential": {"bar": "missed, with an error in a change of 0.41 eV, against a bar of 0.30 and 0.82 for predicting no change", "least_change_taken_as_resolved": "0.45 eV"}}}, "warnings": ["Nothing tests how far the two crystals would react in time, or whether this interface could be grown. Other faces, endings or oxygen contents can give very different values."], "substrate": {"formula": "Rh", "space_group": "Fm-3m", "lattice_lengths_A": [3.795, 3.795, 3.795], "face": "(100)", "cells_in_the_ending": 1, "outer_planes_before_relaxing": "Rh, Rh at 1.9 Å", "bare_work_function_eV": 5.18}, "film": {"formula": "Cu", "space_group": "Fm-3m", "lattice_lengths_A": [3.569, 3.569, 3.569], "face": "(100)", "cells_in_the_ending": 1, "outer_planes_before_relaxing": "Cu, Cu at 1.8 Å", "note": "The lattice lengths are the unstrained crystal's, and the bare levels the strained film's.", "bare_work_function_eV": 4.56}, "fit": "9 cells of Cu(100) on 8 of Rh(100), with [01-1] along [001], in 57.6 Å² and 119 atoms; the film is strained by +0.2% and +0.2% in the plane and −0.3% along its normal", "values": {"work_of_separation_J_per_m2": 3.95, "shortest_distance_across_A": 2.38, "contact_potential_eV": -0.62}, "standard_errors": {}, "definitions": {"work_of_separation_J_per_m2": "The energy to part the interface into two relaxed slabs, with the film still strained.", "shortest_distance_across_A": "The shortest distance between an atom of the substrate and one of the film.", "contact_potential_eV": "The film's work function less the substrate's, on the bare faces that join."}, "search": ["the learned potential PET-MAD, with D3's dispersion, relaxed 32 placings, and has a work of separation of 4.21 J/m² for this one"], "other_endings": [], "bonding": "shortest distance across 2.38 Å (Cu–Rh, the film's atom first); contacts within 1.17 times their covalent radii and 0.7 Å of both atoms' shortest: Cu–Rh 36.5 per nm² at 2.38–2.83 Å", "structure": {"cell_A": [[5.366, 5.366, 0.0], [-5.366, 5.366, 0.0], [0.0, 0.0, 38.4]], "symbols": "Rh Rh Rh Rh Rh Rh Rh Rh Rh Rh Rh Rh Rh Rh Rh Rh Rh Rh Rh Rh Rh Rh Rh Rh Rh Rh Rh Rh Rh Rh Rh Rh Rh Rh Rh Rh Rh Rh Rh Rh Rh Rh Rh Rh Rh Rh Rh Rh Rh Rh Rh Rh Rh Rh Rh Rh Cu Cu Cu Cu Cu Cu Cu Cu Cu Cu Cu Cu Cu Cu Cu Cu Cu Cu Cu Cu Cu Cu Cu Cu Cu Cu Cu Cu Cu Cu Cu Cu Cu Cu Cu Cu Cu Cu Cu Cu Cu Cu Cu Cu Cu Cu Cu Cu Cu Cu Cu Cu Cu Cu Cu Cu Cu Cu Cu Cu Cu Cu Cu", "substrate_atoms": 56, "positions_from_the_learned_potential_A": [[0.01, 5.36, 7.28], [-1.34, 4.02, 9.09], [-2.68, 2.68, 10.98], [-1.34, 4.02, 12.87], [2.68, 8.05, 14.78], [-1.35, 4.01, 16.7], [2.68, 8.05, 18.67], [0.01, 8.05, 7.28], [-1.34, 6.71, 9.09], [-2.68, 5.37, 10.98], [-1.34, 6.71, 12.87], [-2.69, 5.35, 14.76], [-1.35, 6.71, 16.63], [-2.69, 5.42, 18.5], [-2.68, 8.05, 7.28], [-4.02, 6.71, 9.09], [-5.37, 5.37, 10.98], [1.34, 1.34, 12.87], [-0.0, 0.0, 14.77], [1.35, 1.35, 16.63], [5.36, 5.36, 18.44], [2.69, 5.36, 7.28], [1.34, 4.02, 9.09], [0.0, 2.68, 10.98], [1.34, 4.02, 12.87], [-0.01, 2.68, 14.76], [1.35, 4.02, 16.63], [0.05, 2.68, 18.51], [-2.68, 2.68, 7.28], [1.34, 6.71, 9.09], [0.0, 5.37, 10.98], [1.34, 6.71, 12.87], [0.0, 5.37, 14.77], [1.35, 6.72, 16.7], [-0.0, 5.37, 18.44], [-2.68, 5.36, 7.28], [1.34, 9.39, 9.09], [0.0, 8.05, 10.98], [1.34, 9.39, 12.87], [0.01, 8.05, 14.76], [-4.01, 4.01, 16.7], [-0.05, 8.05, 18.5], [-5.36, 5.36, 7.28], [-1.34, 9.39, 9.09], [-2.68, 8.05, 10.98], [4.02, 4.02, 12.87], [-2.69, 8.05, 14.74], [4.02, 4.02, 16.63], [2.68, 2.69, 18.45], [0.01, 2.68, 7.28], [4.03, 6.71, 9.09], [2.68, 5.37, 10.98], [4.02, 6.71, 12.87], [2.68, 5.38, 14.76], [4.01, 6.72, 16.7], [2.68, 5.32, 18.5], [0.87, 8.04, 31.12], [2.66, 8.04, 29.41], [0.87, 8.04, 27.64], [2.66, 8.04, 25.89], [0.87, 8.04, 24.15], [2.66, 8.04, 22.46], [0.92, 8.05, 20.71], [-2.71, 4.46, 31.12], [-0.92, 4.46, 29.41], [-2.71, 4.46, 27.64], [-0.92, 4.46, 25.89], [-2.71, 4.47, 24.15], [-0.88, 4.49, 22.36], [-2.7, 4.41, 20.71], [-0.92, 6.25, 31.12], [0.87, 6.25, 29.41], [-0.92, 6.25, 27.64], [0.87, 6.25, 25.89], [-0.92, 6.25, 24.15], [0.84, 6.23, 22.37], [-0.98, 6.33, 20.51], [2.66, 6.25, 31.12], [4.45, 6.25, 29.41], [2.66, 6.25, 27.64], [4.45, 6.25, 25.89], [2.66, 6.25, 24.15], [4.47, 6.22, 22.36], [2.64, 6.31, 20.71], [-0.92, 2.67, 31.12], [0.87, 2.67, 29.41], [-0.92, 2.68, 27.64], [0.87, 2.67, 25.89], [-0.91, 2.68, 24.15], [0.84, 2.67, 22.41], [-0.97, 2.67, 20.71], [0.87, 4.46, 31.12], [2.66, 4.46, 29.41], [0.87, 4.46, 27.64], [2.66, 4.46, 25.89], [0.87, 4.46, 24.15], [2.65, 4.49, 22.41], [0.95, 4.38, 20.51], [4.45, 4.46, 31.12], [0.87, 9.83, 29.41], [4.45, 4.46, 27.64], [0.87, 9.83, 25.89], [4.45, 4.46, 24.15], [0.84, 9.86, 22.37], [4.37, 4.39, 20.5], [0.87, 0.88, 31.12], [-2.71, 6.25, 29.41], [0.87, 0.89, 27.64], [-2.71, 6.25, 25.89], [0.87, 0.88, 24.15], [-2.7, 6.22, 22.41], [0.95, 0.96, 20.52], [2.66, 2.67, 31.12], [-0.92, 8.04, 29.41], [2.66, 2.68, 27.64], [-0.92, 8.04, 25.89], [2.66, 2.67, 24.14], [-0.89, 8.04, 22.41], [2.66, 2.67, 20.83]], "relaxed_positions_A": [[0.01, 5.36, 7.28], [-1.34, 4.02, 9.09], [-2.68, 2.68, 10.98], [-1.34, 4.02, 12.87], [2.68, 8.05, 14.8], [-1.35, 4.02, 16.7], [2.68, 8.05, 18.65], [0.01, 8.05, 7.28], [-1.34, 6.71, 9.09], [-2.68, 5.37, 10.98], [-1.34, 6.71, 12.87], [-2.68, 5.35, 14.77], [-1.35, 6.72, 16.64], [-2.68, 5.41, 18.5], [-2.68, 8.05, 7.28], [-4.02, 6.71, 9.09], [-5.37, 5.37, 10.98], [1.34, 1.34, 12.87], [0.0, 0.0, 14.77], [1.35, 1.35, 16.64], [5.36, 5.36, 18.45], [2.69, 5.36, 7.28], [1.34, 4.02, 9.09], [0.0, 2.68, 10.98], [1.34, 4.02, 12.87], [-0.02, 2.68, 14.77], [1.35, 4.02, 16.64], [0.04, 2.68, 18.51], [-2.68, 2.68, 7.28], [1.34, 6.71, 9.09], [0.0, 5.37, 10.98], [1.34, 6.71, 12.87], [-0.0, 5.37, 14.77], [1.35, 6.72, 16.69], [-0.0, 5.37, 18.45], [-2.68, 5.36, 7.28], [1.34, 9.39, 9.09], [0.0, 8.05, 10.98], [1.34, 9.39, 12.87], [0.02, 8.05, 14.76], [-4.02, 4.02, 16.69], [-0.05, 8.05, 18.5], [-5.36, 5.36, 7.28], [-1.34, 9.39, 9.09], [-2.68, 8.05, 10.98], [4.02, 4.02, 12.87], [-2.68, 8.05, 14.73], [4.02, 4.02, 16.63], [2.68, 2.68, 18.44], [0.01, 2.68, 7.28], [4.03, 6.71, 9.09], [2.68, 5.37, 10.98], [4.02, 6.71, 12.87], [2.68, 5.38, 14.76], [4.02, 6.72, 16.7], [2.68, 5.32, 18.5], [0.87, 8.04, 31.19], [2.66, 8.04, 29.47], [0.87, 8.04, 27.7], [2.66, 8.04, 25.95], [0.87, 8.04, 24.18], [2.66, 8.04, 22.48], [0.93, 8.05, 20.71], [-2.71, 4.46, 31.19], [-0.92, 4.46, 29.47], [-2.7, 4.46, 27.7], [-0.91, 4.46, 25.95], [-2.7, 4.47, 24.18], [-0.88, 4.49, 22.38], [-2.7, 4.42, 20.71], [-0.92, 6.25, 31.19], [0.87, 6.25, 29.47], [-0.91, 6.25, 27.7], [0.87, 6.25, 25.95], [-0.91, 6.25, 24.18], [0.85, 6.23, 22.38], [-0.98, 6.32, 20.53], [2.66, 6.25, 31.19], [4.45, 6.25, 29.47], [2.66, 6.25, 27.7], [4.45, 6.25, 25.95], [2.66, 6.25, 24.18], [4.48, 6.22, 22.38], [2.66, 6.3, 20.71], [-0.92, 2.67, 31.19], [0.87, 2.67, 29.47], [-0.91, 2.68, 27.7], [0.87, 2.67, 25.95], [-0.91, 2.67, 24.18], [0.85, 2.67, 22.43], [-0.96, 2.67, 20.71], [0.87, 4.46, 31.19], [2.66, 4.46, 29.47], [0.87, 4.46, 27.7], [2.66, 4.46, 25.95], [0.87, 4.47, 24.18], [2.66, 4.49, 22.43], [0.95, 4.39, 20.54], [4.45, 4.46, 31.19], [0.87, 9.83, 29.47], [4.45, 4.46, 27.7], [0.87, 9.83, 25.95], [4.45, 4.47, 24.18], [0.85, 9.86, 22.38], [4.38, 4.39, 20.53], [0.87, 0.88, 31.19], [-2.71, 6.25, 29.47], [0.87, 0.89, 27.7], [-2.7, 6.25, 25.95], [0.87, 0.88, 24.18], [-2.7, 6.22, 22.43], [0.94, 0.95, 20.54], [2.66, 2.67, 31.19], [-0.92, 8.04, 29.47], [2.66, 2.68, 27.7], [-0.91, 8.04, 25.95], [2.66, 2.67, 24.17], [-0.89, 8.04, 22.43], [2.66, 2.67, 20.83]], "largest_force_eV_per_A": 0.012}, "run_times": ["structure search with the learned potential PET-MAD and D3 (119 atoms): 152 s on 16 vCPUs (AMD EPYC).", "r²SCAN+rVV10 relaxation of a slab in our DFT code, 3 runs (56 to 119 atoms): 15 to 224 s each on 16 vCPUs (AMD EPYC).", "r²SCAN+rVV10 single point of a slab in our DFT code, 3 runs (56 to 119 atoms): 28 to 244 s each on 16 vCPUs (AMD EPYC, Intel Xeon)."]}